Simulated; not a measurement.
{"formula": "Mn3Al10", "space_group": "P6_3/mmc", "property": "vacancy", "of": {"defect": "Al vacancy", "site": ["Al", "6h", 0.4574, 0.9148, 0.25], "ends_as": "Mn on Al's site beside a vacancy of Mn", "charge": 0}, "method": {"name": "r²SCAN supercell, relaxed in a fixed cell", "program": "dft", "known_error": "In 25 pure metals the vacancy's energy was 0.3 eV from the measured one on average and up to 1.1 eV off; no alloy or metallic compound was checked, and of magnetic compounds only two oxides, whose O vacancies were 0.3 and 0.9 eV too high."}, "notes": ["It is in an antiferromagnetic supercell of 78 atoms that repeats every 10.9 Å.", "In the compound the chemical potential of Al is at most its element's, and wherever it is lower, the vacancy costs less by as much.", "An element's sites are numbered in the order in which the structure lists them.", "The remaining notes are on the crystal's structure and ground state.", "r²SCAN can give a metal moments that are too large, or that the real one lacks, and can choose the wrong order."], "structure": {"cell": {"a": 7.517, "c": 7.864}, "sites": [["Mn", "6h", 0.1173, 0.2346, 0.25], ["Al", "2a", 0, 0, 0], ["Al", "6h", 0.4574, 0.9148, 0.25], ["Al", "12k", 0.2041, 0.4082, 0.5632]], "relaxed_in": "r²SCAN", "starting_structure": "a calculated one from the Materials Project"}, "values": {"formation_energy_with_its_atom_put_in_its_element_eV": 1.42, "the_same_with_no_atom_moved_eV": 1.71, "element_as": "fcc Al (space group Fm-3m)", "change_of_net_moment_muB": 0.9}, "ground_state": {"method": "r²SCAN", "program": "dft", "energy_above_hull_meV_per_atom": 0, "magnetic_order": "antiferromagnetic"}, "notes_on_the_results": {"notes": ["Of the sites that DFT relaxed, the cheapest is Al2.", "Relaxing moves the nearest atoms: 2 Mn by between 2.31 Å inwards and 0.03 Å outwards; 6 Al by 0.06 Å inwards on average. One Mn atom moves into the empty site and leaves its own, so the defect is an antisite beside a vacancy of Mn. The distances that shorten by 0.4 Å or more, to under 3.6 Å, are 1 Mn–Mn from 4.87 to 2.62 Å, 2 Al–Mn from 4.66 to 2.78 Å, 1 Al–Mn from 4.43 to 2.78 Å and 2 Al–Mn from 4.64 to 3.00 Å.", "A learned potential (PET-OMat) gave DFT its first guesses. It also pushed the atoms around this vacancy to look for other minima, and the lowest that it reached in that way led DFT to the form that counts. Such a search can miss a still lower one. Also relaxed: Al3, 0.15 eV higher (its largest move is Al's 0.08 Å); Al2 from its first guess, 0.22 eV higher (its largest move is Mn's 0.08 Å); Al1, 0.31 eV higher (its largest move is Mn's 0.14 Å)."]}, "run_times": {"this_property": ["The learned potential PET-OMat, relaxations of a supercell with a vacancy (77 atoms, 3 defect positions): 38 s on 16 vCPUs (AMD EPYC).", "r²SCAN relaxation in a fixed cell, 5 runs (3×3×3 k-mesh, spin-polarised): from 86 s (77 atoms, 4 steps) to 2.7 min (78 atoms, 4 steps) on 16 vCPUs (AMD EPYC), summing to 11 min.", "r²SCAN single point (26 atoms, 525 k-points, spin-polarised): 10 s on one H100 GPU.", "r²SCAN single point (26 atoms, 81 k-points, spin-polarised): 37 s on 4 vCPUs (Intel Xeon 6975P-C).", "r²SCAN single point, 5 runs (77 atoms, spin-polarised): from 69 s (3×3×3 k-mesh) to 12 min (175 k-points) on 16 vCPUs, summing to 29 min.", "Together these used 11 vCPU-hours and 10 s of an H100.", "Its runs, timed or not, include those on the perfect crystal, but not any shared ones behind its element's energy."]}}